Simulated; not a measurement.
{"formula": "HfZn2Al", "space_group": "P4/mmm", "property": "optical response and colour of a metal", "method": {"name": "r²SCAN", "program": "dft", "known_error": "In our tests on 21 metals, its reflectance near 633 nm missed the measured one by 4 percentage points in the median, but by 19 to 28 in copper, TiN and AuAl₂, and in an earlier test by 38 in VN."}, "notes": ["The spectrum is that of independent particles, without local fields or spin–orbit coupling. The free electrons' damping isn't calculated, but taken as 0.1 eV. The transitions between bands are smeared by 0.1 eV, and their lifetimes, which would smooth peaks and dips, are left out.", "A reflectance is a flat surface's at normal incidence, and the colour is that of its mirror reflection in daylight. They and ε are means over polarisations. The film is free-standing and has that mean ε, and the sunlight is AM1.5G. The sphere is far smaller than the wavelength, and a value for a range is a mean over photon energy. The dip is the lowest clear local minimum from 390 to 750 nm, and its place is only rough.", "The lowest plasmon is taken as the first energy at which ε₁ rises through zero with an ε₂ under 2, or under 5 if that zero is sharp. The strongest peak of energy loss can lie far higher. Over 8 eV ε₁ often grazes zero, so the plasmon can be many eV wide, and another zero could have counted. Its energy hasn't been tested against measurement."], "values": {"unscreened_plasma_energy_of_free_electrons_eV": 5.24, "least_unscreened_plasma_energy_over_polarisations_eV": 4.89, "polarisation_of_plasmon_and_onset": "none, as they are those of the mean ε", "lowest_plasmon_eV": 16.18, "interband_onset_eV": null, "reflectance_percent": {"450 nm": 51, "550 nm": 48, "633 nm": 47, "650 nm": 46}, "permittivity_at_633_nm": {"ε1": 6.3, "ε2": 18}, "dip_in_reflectance": {"wavelength_nm": 690, "reflectance_percent": 45}, "interband_ε2": {"0.5 eV": 19, "0.75 eV": 21, "1 eV": 19, "1.25 eV": 20, "1.5 eV": 17, "2 eV": 18, "3 eV": 15, "5 eV": 12}, "colour_CIELAB": {"L*": 75, "a*": -2, "b*": -2, "C*": 3}, "sunlight_absorbed_by_an_opaque_piece_percent": 46, "daylight_through_a_10_nm_film_percent": 24, "width_of_hyperbolic_range_eV": 0.0, "absorption_of_a_small_sphere_in_water_um2_per_um3": {"400 to 700 nm": 13, "700 to 1350 nm": 7.2}, "mean_interband_ε2_from_800_to_2500_nm": 19}, "structure": {"cell": {"a": 3.996, "c": 4.037}, "sites": [["Hf", "1a", 0, 0, 0], ["Zn", "2e", 0, 0.5, 0.5], ["Al", "1c", 0.5, 0.5, 0]], "relaxed_in": "r²SCAN", "starting_structure": "a calculated one, made by putting other elements into a structure from the Materials Project or the Crystallography Open Database and relaxing it with the learned potential PET-OMat"}, "ground_state": {"method": "r²SCAN", "program": "dft", "energy_above_hull_meV_per_atom": 0, "magnetic_order": "none"}, "notes_on_the_results": {"notes": ["The free electrons' plasma energy is 5.24 eV (5.4 across c and 4.9 along c). The mean ε₁ first rises through zero at 1.52 eV, but with an ε₂ of 18 that is too damped to count as a plasmon. The lowest zero that is sharp, or has little loss, is the plasmon at 16.18 eV.", "Up to 8 eV, the mean ε₂ of the transitions between bands has local peaks of 21 at 0.7 eV, 20 at 2.4 eV and 14 at 4.5 eV. It is already over 1 at 0.3 eV, the lowest energy that is looked at, so no onset is given. A clear window, in which it stays under 1 just above the plasmon, is looked for only where the plasmon lies under 5 eV.", "At 633 nm, depending on the polarisation, it reflects 44% across c and 53% along c, a contrast of 8 points by the unrounded values.", "The absorption of a small sphere of it in water has no strong, clear peak between 0.5 and 5 eV, but rises to 42 μm² per μm³ by 5 eV. The sphere's plasmon needs ε₁ near −3.5 and a small ε₂.", "From 3.77 eV to 4.56 eV, ε₁ is negative for one polarisation and positive for another, and that is the widest of several such stretches. But to count as hyperbolic it has to be larger in size than ε₂ in both, and no such range is 0.05 eV wide. Within that stretch it comes nearest at 4.08 eV, where ε is 3.2 + 11i across c and −1.6 + 12i along c."]}, "run_times": {"this_property": ["r²SCAN single point with independent-particle optics (4 atoms, 896 k-points, 26 empty bands, k·p interpolation between the k-points): 5.3 min on 4 vCPUs (AMD EPYC)."]}}